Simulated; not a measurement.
{"formula": "La4Bi4O3S8F", "space_group": "I-42m", "property": "relaxed structure and formation energy", "method": {"name": "r²SCAN+rVV10", "program": "dft"}, "notes": ["A learned potential took the relaxation's first steps, and DFT finished it. No distortion of lower symmetry was looked for, except any that an order of spins or orbitals brings, so the crystal may be unstable against one.", "The values with spin–orbit coupling rest on a further run, with no atom moved. All the others leave it out. In our tests on four compounds of Pb, formation energies lay 0.12 eV per atom below measured enthalpies on average without the coupling, and 0.03 below with it.", "The hull is built from a list of measured and predicted phases of these elements, in the same method. Most of those were relaxed by a learned potential and then loosely by DFT, which in a few left the potential's cell as it was.", "Without spin–orbit coupling, which lowers free atoms of Tl, Pb, Bi and Po, the cohesive energy is too high.", "The states at the Fermi level are averaged over about 0.1 eV.", "A label such as O1 counts that element's sites, in the structure's order.", "Our list of phases has no other structure of this formula, so none was compared.", "The relaxed crystal is itself among the listed phases, one from the Materials Project."], "values": {"formation_energy_eV_per_atom": -2.046, "energy_above_hull_meV_per_atom": 2, "cohesive_energy_eV_per_atom": 5.1, "band_gap_eV": 0.0, "states_at_fermi_level_per_eV_per_atom": 0.19, "unenhanced_sommerfeld_coefficient_mJ_per_K2_per_mol_of_atoms": 0.44, "density_g_per_cm3": 6.41, "volume_Å3_per_atom": 22.2, "magnetic_order": "none", "formation_energy_with_spin_orbit_eV_per_atom": -2.01, "band_gap_with_spin_orbit_eV": 0.0, "states_at_fermi_level_with_spin_orbit_per_eV_per_atom": 0.15, "dimensions_of_bonding": 3, "is_polar": false, "nearest_neighbours_Å": {"La–O": 2.35, "La–F": 2.49, "Bi–S": 2.55}, "neighbours": {"La": "3 O (1 at 2.35 and 2 at 2.42 Å), 1 F at 2.49 Å, 6 S (4 at 3.08 to 3.15 and 2 at 3.87 to 3.88 Å) and 7 La at 3.81 to 4.05 Å", "Bi": "6 S (5 at 2.55 to 2.89 and 1 at 3.24 Å)", "O1": "4 La at 2.35 Å", "O2": "4 La at 2.42 Å", "S1": "1 Bi at 2.55 Å and 4 La (2 at 3.08 and 2 at 3.15 Å)", "S2": "5 Bi (2 at 2.84, 2 at 2.89 and 1 at 3.24 Å) and 1 La at 3.87 Å", "F": "4 La at 2.49 Å"}, "lowest_mixture_of_other_formulas": [{"formula": "LaBiOS2", "space_group": "P4/nmm", "share_of_atoms": 0.75, "formation_energy_eV_per_atom": -1.981, "structure_is_from": "the Materials Project"}, {"formula": "LaSF", "space_group": "P4/nmm", "share_of_atoms": 0.15, "formation_energy_eV_per_atom": -3.502, "structure_is_from": "the Materials Project"}, {"formula": "Bi2S3", "space_group": "Pnma", "share_of_atoms": 0.083, "formation_energy_eV_per_atom": -0.454, "structure_is_from": "the Materials Project"}, {"formula": "Bi", "share_of_atoms": 0.017}], "energy_above_that_mixture_meV_per_atom": 2}, "structure": {"cell": {"a": 5.727, "c": 27.076}, "sites": [["La", "8i", 0.2396, 0.2396, 0.0489], ["Bi", "8i", 0.2492, 0.2492, 0.3115], ["O", "2a", 0, 0, 0], ["O", "4c", 0, 0.5, 0], ["S", "8i", 0.2461, 0.2461, 0.4057], ["S", "8i", 0.245, 0.245, 0.1916], ["F", "2b", 0, 0, 0.5]], "relaxed_in": "r²SCAN+rVV10", "before_relaxation": {"source": "a calculated one from the Materials Project", "space_group": "I-42m", "cell": {"a": 5.774, "c": 27.465}, "sites": [["La", "8i", 0.2392, 0.2392, 0.0483], ["Bi", "8i", 0.2498, 0.2498, 0.3122], ["O", "2a", 0, 0, 0], ["O", "4c", 0, 0.5, 0], ["S", "8i", 0.2487, 0.2487, 0.4063], ["S", "8i", 0.2496, 0.2496, 0.1909], ["F", "2b", 0, 0, 0.5]]}}, "notes_on_the_results": {"notes": ["Through its 3 O, 6 S and 1 F, La shares faces with 8 La, edges with 4 Bi, and corners with 4 La and 2 Bi. Through its 6 S, Bi shares edges with 4 La and 8 Bi, and corners with 2 La and 4 Bi (Bi–S–Bi 176°).", "The strongest bonds, judged by their lengths, form a three-dimensional network, which would be layers without the Bi–S bonds of 3.24 Å or more.", "The formation energy is relative to double hcp La, rhombohedral Bi, O₂ molecules, orthorhombic S₈ and F₂ molecules.", "No lower state came from starting with parallel spins. The first, coarse run had moments, which died in the relaxation.", "Its Fermi level lies about 0.5 eV above a gap of about 1.1 eV, with 1 electron between them for every 20 atoms."], "on_the_method": {"known_error": "On compounds with a large volume per atom in our tests, it missed measured formation enthalpies by 0.06 eV per atom and volumes by 1.7% on average. Its competing phases and elements may have used any of our builds. Put on one zero, their energies agreed within 0.13 meV per atom in nine of ten, but about one magnetic run in fifty ended in another state."}}, "run_times": {"relaxation_and_ground_state": ["r²SCAN+rVV10 single point, 2 runs (20 atoms): 20 s (72 k-points, light settings) and 26 s (25 k-points, spin-polarised) on 4 vCPUs (AMD EPYC).", "r²SCAN+rVV10 single point, 2 runs (20 atoms, 72 k-points, spin-polarised, light settings): 12 to 14 s each on 16 vCPUs (AMD EPYC).", "r²SCAN+rVV10 relaxation, 3 runs (20 atoms): from 29 s (243 k-points, 5 steps) to 55 s (100 k-points, spin-polarised, 7 steps) on 16 vCPUs (AMD EPYC), summing to 2.2 min.", "r²SCAN+rVV10 single point with band energies (20 atoms, 100 k-points, bands at 60 k-points): 23 s on 16 vCPUs (AMD EPYC).", "r²SCAN+rVV10 single point with density of states (20 atoms, 75 k-points, 600-point k-mesh for the density of states): 21 s on 16 vCPUs (AMD EPYC).", "r²SCAN+rVV10+SOC single point with density of states (20 atoms, 75 k-points, 600-point k-mesh for the density of states): 71 s on 16 vCPUs (AMD EPYC).", "Together these used 77 vCPU-minutes."]}}